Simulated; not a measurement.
{"formula": "InGa2Ge2", "space_group": "I4/mmm", "property": "plasma frequency and Fermi velocity", "method": {"name": "r²SCAN", "program": "The DFT code and BoltzTraP2 26.3.1", "known_error": "In our tests on 28 metals, its plasma frequencies missed the measured ones by 13% in the median and were mostly too high, most of all in the magnets Fe and FeSn, at 1.7 and 2.6 times the measured."}, "notes": ["BoltzTraP2 interpolated the bands from 180 irreducible k-points. The sums over the Fermi surface are at 300 K, without spin–orbit coupling. The plasma frequency is Drude's, unscreened. All electrons are taken to have one mean free path λ, which isn't calculated. Correlations that make electrons heavier are left out."], "structure": {"cell": {"a": 4.631, "c": 9.96}, "sites": [["In", "2a", 0, 0, 0], ["Ga", "4d", 0, 0.5, 0.25], ["Ge", "4e", 0, 0, 0.3753]], "relaxed_in": "r²SCAN", "starting_structure": "a calculated one from the Alexandria database"}, "values": {"plasma_frequency_eV": 5.81, "rms_fermi_velocity_1e5_m_per_s": 9.56, "resistivity_times_mean_free_path_1e-16_ohm_m2": 15.2, "lowest_plasma_frequency_eV": 4.39, "highest_plasma_frequency_eV": 6.4, "resistivity_times_mean_free_path_along_best_axis_1e-16_ohm_m2": 12.9, "resistivity_times_mean_free_path_along_worst_axis_1e-16_ohm_m2": 23.1}, "ground_state": {"method": "r²SCAN", "program": "dft", "energy_above_hull_meV_per_atom": 141, "magnetic_order": "none"}, "notes_on_the_results": {"notes": ["The plasma frequency is 6.40 eV in the ab plane and 4.39 along c, with a root mean square of 5.81. On their own k-mesh, these sums have 0.30 states per eV and atom at the Fermi level.", "The resistivity times λ is 12.9 × 10⁻¹⁶ Ω m² in the ab plane and 23.1 along c, with a harmonic mean of 15.2."]}, "run_times": {"this_property": ["r²SCAN single point with band energies, 3 runs (5 atoms, 400 k-points): from 10 s (bands at 84 k-points) to 20 s (bands at 180 k-points) on 4 vCPUs, summing to 49 s.", "BoltzTraP2, band interpolation and Boltzmann transport, 2 runs (5 atoms, 3 bands): 8 s (84 irreducible k-points) and 9 s (180 irreducible k-points) on 4 vCPUs (AMD EPYC).", "Together these used 4.4 vCPU-minutes."]}}